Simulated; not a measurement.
{"material": "amorphous SiO₂/largely crystalline HfO₂ with an oxide layer of Al", "family": "dipole layers between amorphous silica and largely crystalline hafnia", "design": {"dopant": "Al", "codopant": null, "share": 50}, "added_cations_1e14_per_cm2": {"Al": 7.26}, "method": "Learned potentials made this structure. NEP89 quenched the two films, and PET-MAD relaxed them, and then, with every mass set to 25 u, melted the middle of the stack at 5000 K, held it at 3200 K for 4.5 ps, cooled it to 1400 K in 9 ps and then to 100 K, and relaxed it. r²SCAN at 500 eV (PAW, Γ point, dipole correction) then relaxed it for up to 12 steps, towards 0.12 eV/Å. Atoms tagged 0 stayed where the potentials put them, and those tagged 2 moved as one body. The undoped stacks' and crystalline oxides' values were calculated beforehand in the DFT code, with the same PAW files. A threshold shift is the vacuum step of a blank, which is the same stack with a layer of HfO₂, less this stack's.", "check_against_measurements": "This method missed its check: for six elements, differences between mean shifts were 0.32 V off, where 0.25 was allowed and predicting no change gives 0.44. That supports a large change's direction, and not its size. The other quantities are unchecked. Measured with Al alone, in other stacks: +40 mV for each 10¹⁴/cm² (Suarez-Segovia et al., IEEE Electron Device Letters), and +0.12 V for 0.56 nm of its oxide (Zheng et al., IEEE Transactions on Electron Devices, 2022).", "limits": "There is no silicon channel, gate metal or fixed charge, and the layer was put at the interface by hand. The potentials have no explicit long-range electrostatics. PET-MAD's energies favour large dipoles more than r²SCAN's do, so it probably exaggerates differences between layers. The slab's free faces can set its gap. The melt's height is fixed by an assumed volume for each oxide, which the added thickness mostly repeats.", "note": "This is one small glass. Its step scatters from glass to glass by 0.6 to 1.2 V, depending on the layer, so only the mean of many is a prediction. A state's shares are as the DFT code divides it among the atoms, and another division would give other shares.", "zero_of_the_shifts": "The blank only adds HfO₂ to HfO₂, which should shift nothing, yet its vacuum step lies 0.26 ± 0.05 V from that of the stack with no layer, for an unknown cause. So the zero of these shifts is unsure by about that much, and those from the blank were mostly more negative than the measured ones.", "threshold_shift_of_all_cells_V": {"mean": 0.183, "standard_error": 0.08, "cells": 128, "mean_from_the_stack_with_no_layer": 0.448}, "r2SCAN": {"vacuum_step_hafnia_less_silica_eV": 1.169, "slab_gap_eV": 2.511, "highest_filled_state_shares": {"O": 0.95, "Si": 0.0, "Hf": 0.05, "Al": 0.0}, "lowest_empty_state_shares": {"O": 0.58, "Si": 0.41, "Hf": 0.0, "Al": 0.01}, "threshold_shift_V": -2.762, "largest_force_left_eV_per_angstrom": 0.114, "dopants": {"Al": {"effective_coordination_number": 4.24, "oxygen_bond_angstrom": 1.801, "share_of_its_oxygens_on_Si": 0.36, "share_of_its_oxygens_on_Hf": 0.6}}, "Si_O_Si_bridges": 43, "oxygens_on_one_Si": 9, "O_O_bonds": 0}, "structure_from_the_learned_potentials": {"cell_angstrom": [10.5, 10.5, 29.0], "elements": "O O O Si O O Si O O Si Si Si O O Si Si O Si O Si O Si Si Si O O Si O Si O O O Si Si O O Si O O Si O O Si O O O O O O O O O O Si O Si Si O O Si O O O O O O O O Si O O O O O O O Hf Hf Hf Hf Hf Hf O Hf O Hf O O O O Hf O Hf O O O Hf O O Hf O O O O O O Hf Hf O O O O Hf Hf O O O O O O O O O O Hf O O O O O Hf Hf Hf Hf O Hf O Hf O O O O O Hf Al O O Al O Al O Al O O Al O O O Al Al Al O O O", "tags": "10010000100000111011110111110010001010000100001011110011000110000111010121122221211111121222112222112211111121212121211121222121221122221212122111111111111111111111", "positions_angstrom": [[0.798, 9.887, 13.203], [1.394, 6.51, 7.714], [8.62, 4.161, 5.457], [0.768, 6.447, 11.122], [8.257, 10.079, 8.997], [5.277, 7.773, 5.929], [3.845, 8.242, 6.497], [9.301, 0.424, 6.895], [4.975, 8.425, 10.408], [4.896, 7.31, 9.208], [1.675, 0.043, 9.083], [8.517, 4.153, 8.585], [9.757, 8.275, 7.628], [2.667, 0.768, 8.046], [8.513, 10.172, 10.545], [7.168, 2.358, 11.282], [5.905, 2.319, 12.27], [6.628, 7.547, 6.783], [4.497, 5.906, 9.875], [3.454, 2.029, 14.671], [4.134, 2.148, 10.321], [6.805, 9.334, 14.116], [4.367, 3.67, 6.5], [4.649, 8.401, 12.023], [9.341, 9.137, 11.338], [10.219, 5.404, 11.787], [8.657, 4.926, 11.56], [1.48, 7.727, 15.138], [2.022, 5.938, 6.332], [6.277, 7.185, 8.35], [6.961, 7.768, 14.642], [3.202, 4.806, 6.365], [3.911, 0.792, 7.035], [8.727, 9.536, 7.546], [6.578, 2.61, 9.776], [3.847, 7.892, 8.101], [1.794, 9.368, 11.968], [3.892, 2.138, 6.077], [4.679, 3.568, 8.089], [0.535, 7.675, 8.435], [0.061, 2.708, 6.626], [7.837, 0.862, 11.272], [7.195, 4.681, 6.128], [7.486, 8.92, 6.715], [1.434, 8.998, 8.679], [0.747, 5.16, 5.615], [7.291, 7.538, 17.425], [3.81, 9.864, 6.254], [0.044, 6.951, 9.774], [5.888, 9.111, 12.754], [3.326, 9.26, 12.441], [3.404, 1.991, 13.006], [7.202, 4.192, 7.665], [10.064, 4.243, 6.277], [7.778, 5.78, 12.588], [3.767, 5.667, 11.315], [5.148, 2.332, 9.018], [7.341, 6.294, 6.066], [0.371, 0.977, 8.882], [4.352, 2.65, 11.883], [1.829, 10.4, 10.704], [2.702, 7.331, 5.742], [9.688, 4.899, 7.728], [8.979, 2.593, 8.702], [5.714, 4.137, 5.65], [2.178, 5.677, 11.003], [4.17, 4.254, 11.928], [8.328, 4.993, 9.956], [9.943, 1.676, 7.75], [4.271, 6.841, 12.325], [5.21, 1.019, 8.031], [1.166, 7.871, 11.82], [10.031, 0.86, 23.543], [10.462, 10.271, 16.216], [6.83, 2.039, 19.287], [1.281, 3.254, 21.527], [3.034, 4.671, 22.008], [1.281, 2.008, 23.115], [8.287, 7.253, 23.118], [0.856, 6.131, 19.093], [6.533, 4.672, 22.008], [8.425, 3.325, 19.359], [5.083, 4.228, 17.809], [8.243, 8.419, 19.209], [2.621, 9.345, 16.91], [1.481, 9.722, 15.287], [6.46, 7.148, 19.771], [8.293, 8.502, 21.535], [8.071, 10.155, 17.666], [1.283, 5.781, 21.728], [10.034, 9.917, 22.021], [1.285, 8.503, 21.535], [1.31, 2.879, 19.496], [9.709, 9.848, 19.587], [10.037, 8.549, 23.497], [3.033, 8.551, 23.491], [8.282, 2.006, 23.113], [3.031, 3.303, 23.483], [8.777, 5.754, 15.541], [6.503, 5.736, 18.273], [10.032, 3.302, 23.488], [4.782, 0.533, 21.724], [9.932, 1.994, 19.616], [6.044, 10.151, 15.275], [6.402, 9.71, 19.801], [0.774, 6.625, 17.148], [4.72, 8.19, 19.407], [2.84, 7.159, 16.831], [4.784, 5.785, 21.72], [3.032, 4.375, 19.916], [6.53, 3.302, 23.479], [2.647, 7.161, 18.9], [3.031, 9.919, 22.017], [6.392, 0.448, 18.232], [3.038, 6.108, 23.536], [6.529, 4.445, 19.906], [8.285, 0.529, 21.729], [10.236, 4.515, 19.921], [3.282, 9.637, 19.892], [9.712, 7.129, 19.322], [3.032, 0.863, 23.539], [1.333, 1.24, 18.07], [1.28, 0.531, 21.73], [4.78, 3.259, 21.524], [6.532, 9.92, 22.016], [4.644, 1.605, 17.931], [6.534, 6.109, 23.535], [8.305, 4.829, 17.956], [8.288, 3.253, 21.527], [8.285, 5.782, 21.724], [9.845, 0.657, 17.993], [4.676, 3.148, 19.436], [4.781, 2.009, 23.109], [4.786, 7.255, 23.114], [10.033, 6.107, 23.54], [10.034, 4.668, 22.012], [3.058, 1.858, 19.836], [1.284, 7.254, 23.119], [4.807, 6.943, 17.728], [6.535, 8.551, 23.488], [4.874, 9.62, 17.727], [4.784, 8.507, 21.532], [6.53, 0.862, 23.537], [3.097, 0.387, 18.419], [0.039, 6.514, 15.449], [8.347, 3.322, 11.803], [9.666, 7.466, 13.973], [1.77, 4.049, 16.239], [9.106, 2.596, 17.239], [5.987, 7.31, 16.132], [6.074, 5.564, 15.91], [8.123, 6.523, 14.138], [8.253, 9.865, 13.703], [0.296, 4.645, 15.545], [9.651, 9.015, 13.135], [3.39, 0.394, 15.078], [4.692, 2.936, 15.146], [4.401, 7.991, 15.52], [4.77, 4.419, 16.077], [4.456, 9.692, 15.93], [9.244, 4.278, 16.512], [2.125, 2.572, 15.387], [3.133, 5.207, 16.07], [1.313, 4.148, 17.946]]}, "structure_after_r2SCAN": {"cell_angstrom": [10.5, 10.5, 29.0], "elements": "O O O Si O O Si O O Si Si Si O O Si Si O Si O Si O Si Si Si O O Si O Si O O O Si Si O O Si O O Si O O Si O O O O O O O O O O Si O Si Si O O Si O O O O O O O O Si O O O O O O O Hf Hf Hf Hf Hf Hf O Hf O Hf O O O O Hf O Hf O O O Hf O O Hf O O O O O O Hf Hf O O O O Hf Hf O O O O O O O O O O Hf O O O O O Hf Hf Hf Hf O Hf O Hf O O O O O Hf Al O O Al O Al O Al O O Al O O O Al Al Al O O O", "tags": "10010000100000111011110111110010001010000100001011110011000110000111010121122221211111121222112222112211111121212121211121222121221122221212122111111111111111111111", "positions_angstrom": [[0.78, 9.884, 13.096], [1.394, 6.51, 7.714], [8.62, 4.161, 5.457], [0.783, 6.421, 11.108], [8.257, 10.079, 8.997], [5.277, 7.773, 5.929], [3.845, 8.242, 6.497], [9.301, 0.424, 6.895], [4.974, 8.431, 10.387], [4.896, 7.31, 9.208], [1.675, 0.043, 9.083], [8.517, 4.153, 8.585], [9.757, 8.275, 7.628], [2.667, 0.768, 8.046], [8.481, 10.144, 10.553], [7.172, 2.362, 11.27], [5.898, 2.256, 12.231], [6.628, 7.547, 6.783], [4.47, 5.906, 9.849], [3.463, 1.96, 14.535], [4.121, 2.136, 10.28], [6.826, 9.375, 14.048], [4.367, 3.67, 6.5], [4.661, 8.4, 12.008], [9.312, 9.093, 11.315], [10.21, 5.396, 11.763], [8.643, 4.949, 11.535], [1.524, 7.651, 14.894], [2.022, 5.938, 6.332], [6.277, 7.185, 8.35], [6.996, 7.809, 14.527], [3.202, 4.806, 6.365], [3.911, 0.792, 7.035], [8.727, 9.536, 7.546], [6.577, 2.623, 9.762], [3.847, 7.892, 8.101], [1.813, 9.357, 11.923], [3.892, 2.138, 6.077], [4.679, 3.568, 8.089], [0.535, 7.675, 8.435], [0.061, 2.708, 6.626], [7.89, 0.898, 11.23], [7.195, 4.681, 6.128], [7.486, 8.92, 6.715], [1.434, 8.998, 8.679], [0.747, 5.16, 5.615], [7.319, 7.46, 17.212], [3.81, 9.864, 6.254], [0.054, 6.912, 9.75], [5.911, 9.15, 12.676], [3.339, 9.256, 12.415], [3.362, 1.911, 12.872], [7.202, 4.192, 7.665], [10.064, 4.243, 6.277], [7.735, 5.834, 12.493], [3.776, 5.644, 11.307], [5.148, 2.332, 9.018], [7.341, 6.294, 6.066], [0.371, 0.977, 8.882], [4.355, 2.622, 11.841], [1.867, 10.413, 10.682], [2.702, 7.331, 5.742], [9.688, 4.899, 7.728], [8.979, 2.593, 8.702], [5.714, 4.137, 5.65], [2.179, 5.614, 11.024], [4.218, 4.231, 11.892], [8.318, 5.005, 9.93], [9.943, 1.676, 7.75], [4.292, 6.833, 12.29], [5.21, 1.019, 8.031], [1.241, 7.861, 11.71], [10.074, 0.746, 23.289], [10.447, 10.111, 15.986], [6.896, 1.926, 18.99], [1.325, 3.139, 21.274], [3.077, 4.556, 21.755], [1.324, 1.893, 22.861], [8.33, 7.138, 22.864], [0.895, 6.028, 18.875], [6.576, 4.557, 21.754], [8.471, 3.221, 19.118], [5.15, 4.148, 17.548], [8.293, 8.327, 18.995], [2.647, 9.229, 16.735], [1.524, 9.636, 15.146], [6.5, 7.026, 19.549], [8.336, 8.387, 21.282], [8.133, 10.044, 17.439], [1.326, 5.666, 21.474], [10.077, 9.802, 21.767], [1.328, 8.388, 21.281], [1.349, 2.78, 19.248], [9.774, 9.739, 19.354], [10.08, 8.434, 23.244], [3.076, 8.436, 23.237], [8.326, 1.891, 22.859], [3.074, 3.189, 23.23], [8.842, 5.701, 15.378], [6.564, 5.641, 18.051], [10.075, 3.187, 23.235], [4.825, 0.418, 21.471], [9.971, 1.888, 19.374], [6.05, 10.178, 15.202], [6.45, 9.608, 19.542], [0.827, 6.552, 16.921], [4.768, 8.084, 19.195], [2.88, 7.073, 16.623], [4.828, 5.67, 21.466], [3.069, 4.269, 19.635], [6.573, 3.188, 23.225], [2.698, 7.043, 18.669], [3.074, 9.804, 21.764], [6.442, 0.339, 17.952], [3.081, 5.994, 23.283], [6.568, 4.327, 19.652], [8.328, 0.414, 21.475], [10.28, 4.408, 19.668], [3.319, 9.515, 19.661], [9.745, 7.018, 19.068], [3.075, 0.748, 23.286], [1.375, 1.127, 17.824], [1.324, 0.416, 21.476], [4.823, 3.144, 21.271], [6.575, 9.805, 21.763], [4.679, 1.507, 17.688], [6.577, 5.994, 23.282], [8.34, 4.722, 17.712], [8.332, 3.139, 21.273], [8.328, 5.667, 21.471], [9.886, 0.557, 17.778], [4.725, 3.053, 19.178], [4.824, 1.894, 22.855], [4.829, 7.14, 22.861], [10.076, 5.992, 23.287], [10.077, 4.554, 21.759], [3.102, 1.762, 19.601], [1.328, 7.139, 22.866], [4.848, 6.848, 17.476], [6.578, 8.436, 23.235], [4.894, 9.513, 17.536], [4.827, 8.392, 21.279], [6.573, 0.747, 23.284], [3.138, 0.297, 18.229], [0.085, 6.466, 15.24], [8.323, 3.353, 11.792], [9.648, 7.472, 13.841], [1.795, 4.016, 16.006], [9.196, 2.513, 16.98], [5.982, 7.254, 15.965], [6.11, 5.527, 15.593], [8.104, 6.518, 14.065], [8.252, 9.952, 13.634], [0.352, 4.605, 15.257], [9.631, 9.059, 13.121], [3.406, 0.343, 14.948], [4.721, 2.873, 14.928], [4.435, 7.955, 15.291], [4.822, 4.372, 15.834], [4.455, 9.63, 15.779], [9.325, 4.196, 16.293], [2.13, 2.522, 15.199], [3.18, 5.134, 15.825], [1.31, 4.066, 17.69]]}, "run_times": ["melt and quench of 2 cells with the learned potential PET-MAD, 64 runs (164 atoms): 2,243 to 5,578 s each on 4 vCPUs (AMD EPYC, Intel Xeon).", "r²SCAN relaxation, 128 runs (164 atoms): 92 to 671 s each on 16 vCPUs (AMD EPYC, Intel Xeon).", "HSE06 single point, 4 runs (164 atoms): 344 to 856 s each on 16 vCPUs (AMD EPYC, Intel Xeon)."]}